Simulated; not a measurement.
{"formula": "ZnNi2O4", "space_group": "I4_1/a", "property": "dielectric response", "method": {"name": "PBEsol+U (U = 6.2 eV on Ni) perturbation theory, at 0 K", "program": "dft", "known_error": "In our tests of PBEsol on magnetic insulators, nearly all with a U, the electronic permittivity was typically 17% above the measured one (17 crystals, whose mean errors ran from 5 to 40%), and the static one typically 15% off, mostly too high, and at worst by about 43% (19, many measured at room temperature)."}, "notes": ["The remaining notes are on the crystal's structure and ground state.", "In our tests on oxides, the gap in r²SCAN with a U missed measured ones by 0.5 eV on average, and was about as often too wide as too narrow.", "r²SCAN+U can choose the wrong magnetic order, or give one to a crystal that really has none."], "values": {"static_permittivity": null, "electronic_permittivity": null, "ionic_permittivity": null, "refractive_index": null, "principal_refractive_indices": null, "birefringence": null, "reflectance_below_the_gap": null, "electronic_polarisability_Å3_per_formula_unit": null, "static_permittivity_tensor": null, "electronic_permittivity_tensor": null, "born_charges_e": null, "infrared_active_frequencies_cm-1": null, "permittivity_that_each_adds": null, "other_optical_frequencies_cm-1": null, "highest_polar_longitudinal_frequency_cm-1": null}, "structure": {"origin_choice": 2, "cell": {"a": 5.861, "c": 8.013}, "sites": [["Zn", "4a", 0, 0.25, 0.125], ["Ni", "8d", 0, 0, 0.5], ["O", "16f", 0.0225, 0.0224, 0.7356]], "relaxed_in": "r²SCAN+U (U = 2.4 eV on Ni)", "starting_structure": "a calculated one from the Materials Project"}, "ground_state": {"method": "r²SCAN+U", "program": "dft", "energy_above_hull_meV_per_atom": 0, "magnetic_order": "ferromagnetic"}, "notes_on_the_results": {"notes": ["No permittivity is given. Perturbation theory here doesn't take r²SCAN+U with spin, so the crystal was relaxed again in PBEsol+U, with a U of 6.2 eV on Ni. These results are for that crystal, and the structure that is given is the one from which it began. The new cell is 0.8% larger. In PBEsol+U the crystal has no gap, so it screens a steady field completely."]}, "run_times": {"this_property": ["PBEsol+U single point, 4 runs (14 atoms, 4×4×4 k-mesh, spin-polarised): from 6 s to 14 s on 4 vCPUs, summing to 43 s.", "PBEsol+U single point (14 atoms, 600 k-points, spin-polarised): 13 s on 16 vCPUs (AMD EPYC).", "PBEsol+U search for the lowest filling of the orbitals, 2 runs (14 atoms, 16 k-points, spin-polarised, light settings): 4 to 5 s each on 4 vCPUs.", "PBEsol+U relaxation (14 atoms, 7×7×7 k-mesh, spin-polarised, 10 steps): 62 s on 16 vCPUs (AMD EPYC).", "PBEsol+U single point with band energies, 6 runs (14 atoms, 600 k-points, spin-polarised): from 10 s (bands at 15 k-points) to 53 s (bands at 394 k-points) on 16 vCPUs, summing to 2.4 min.", "Together these used 62 vCPU-minutes."]}}